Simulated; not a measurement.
{"step": "Si2H6* → 2 SiH3*", "face": "TaSi₂(10-12)", "about": "Part of a network of reactions for the thermal atomic layer deposition of TaSi2 on itself. The slab was cut from the crystal at rev-vdW-DF2's lattice (a = 4.800, c = 6.586 Å), and is 7.6 Å thick, with its lowest 52% of atoms held and Si outermost. In rev-vdW-DF2 it had the lowest surface energy of 24 endings of 6 low-index faces that aren't polar, each in its smallest cell, at chemical potentials midway between those of the film's equilibria with its two neighbouring solids. In rev-vdW-DF2's tests of this slab with Cl, CO and an adatom, a finer k-mesh than the energies' moved an energy of adsorption by up to 0.009 eV (0.6%), a wider cell (where the site was the same) by 0.01 eV (0.7%), and more held layers by 0.06 eV (3.8%), where the percentages are of those energies' mean size.", "method": "Plane-wave PAW DFT in our DFT code. rev-vdW-DF2 made the structures and vibrations, from starts that learned potentials proposed, and r²SCAN+rVV10, optB88-vdW and RPBE are single points on those structures. optB88-vdW is close kin to rev-vdW-DF2, so their agreement shows little, and RPBE has no dispersion, so it binds large fragments too weakly. A star marks what is adsorbed. Each fragment is alone in its cell on a clean face, where a film that grows is crowded and rough. Energies are electronic, with no zero-point energy unless they say so. The slab is Ta27Si60, with its lowest 45 atoms held, in a cell of 1.53 nm² by 25 Å, with a dipole correction. Its k-mesh is 2×2 shifted for structures and 3×3 shifted for energies, which are extrapolated from a Gaussian smearing of 0.2 eV. Each energy had a search for lower electronic states. rev-vdW-DF2's also tested for a magnet, and the other methods have spin only where it found one. Wavenumbers are with the slab held still, so by the reduced mass the stretch of a bond to one of its atoms is too low, by up to about half where that atom is much the lighter. Reactants and products are each at their lowest found, and apart, from runs that aren't among those timed here. For a metal complex that any cycle doses, a whole silane, H2, O2, O3 and N2O, that is only among the forms in which it lands from the gas. Free molecules and solids were relaxed in rev-vdW-DF2 too, in cells and meshes of their own, and each method has one cutoff for them and the slab. Atoms count as bonded within 1.22 times the sum of their covalent radii plus 0.1 Å, and hollows of different stacking aren't told apart.", "search": "The learned potential PET-MAD began 18 scans and 40 guesses with the bonds half made, and refined the lowest, which it also tried at 24 other places. Another learned potential climbed from 32 copies of the lowest tops. DFT tried 3 of the lowest paths, and a lower one may exist. Moves between sites and conformers are taken to be faster than the step. One calculator jumped between all these structures, which is the likely cause of any warning on its trajectory's energy.", "known_errors": ["Against 15 barriers of small molecules on Ru, Rh, Ir and NiAl, derived from measurements (three are those of functionals that match molecular beams, one of them RPBE), the mean absolute error was 0.41 eV (46% of the mean size) in rev-vdW-DF2, 0.50 (55%) in r²SCAN+rVV10, 0.35 (39%) in optB88-vdW and 0.16 (18%) in RPBE. On average rev-vdW-DF2 put the 7 from the gas 0.56 eV (77%) too low, the 5 splittings on the surface 0.29 eV (31%) too low and the 3 recombinations 0.28 eV (22%) too high. In rev-vdW-DF2, 29 differences between them of over 0.2 eV (0.87 on average) were 58% off, and 86% had the right sign. So rev-vdW-DF2 missed our pass mark (0.2 eV and 25%, with differences under 50% off and 85% right in sign). RPBE met it. Trends between faces are barely tested. No measured case had a halogen, a precursor or a large ligand, or was on Mo or a silicide.", "A random 162 steps were searched again on PET-MAD alone, about three times as hard and from another seed. In rev-vdW-DF2 its top was over 0.1 eV lower (about 14% of a typical barrier) in 24, and that much higher in 11. Only 10 of the lower ones were converged saddles that lead to the products, and those were at most 0.5 eV lower.", "As a test of the program alone, VASP made r²SCAN+rVV10 single points on the same structures for 1099 steps of smaller fragments without spin. Its barriers differed from our DFT code's by a mean 0.004 eV (0.6% of their mean size), and by at most 0.03."], "outcome": "On the lowest proposed path DFT found no saddle, and its start relaxed straight to the products. The top is no stationary point: DFT relaxed it with its reacting coordinates held where PET-MAD's path was highest, and with springs on any other bond within the adsorbate that was about to part.", "top_above_the_reactants_eV": {"r²SCAN+rVV10": 0.22, "optB88-vdW": 0.3, "RPBE": 0.23}, "top_above_the_free_molecule_eV": {"r²SCAN+rVV10": -1.37, "optB88-vdW": -0.86, "RPBE": -0.21, "signs": "agree"}, "reaction_energy_eV": {"rev-vdW-DF2": -0.48, "r²SCAN+rVV10": -0.48, "optB88-vdW": -0.61, "RPBE": -0.42, "range": "0.19 eV, 38% of their mean size (0.13 eV without RPBE)", "signs": "agree"}, "rates": {"about": "By transition-state theory, at kT/h over the highest in free energy of the top and the two sides, with no tunnelling, diffusion or count of equivalent paths. Where two fragments meet, a constant is per site, and is to be multiplied by both coverages. The adsorbate's atoms vibrate harmonically on a rigid slab, with imaginary modes and those under 50 cm⁻¹ raised to that, which understates the entropy of what is loosely bound.", "°C": [200, 300, 400], "forward": {"rev-vdW-DF2_zero_point_change_to_the_top_eV": -0.06, "rev-vdW-DF2_prefactor_over_the_top_at_300_°C_per_s": "2.3e+12", "log10_rate_constant_per_s": {"rev-vdW-DF2": [11.0, 11.3, 11.4], "r²SCAN+rVV10": [10.7, 11.0, 11.2], "optB88-vdW": [9.8, 10.2, 10.6], "RPBE": [10.5, 10.9, 11.1], "range": [1.2, 1.1, 0.8], "range_without_RPBE": [1.2, 1.1, 0.8]}}, "backward": {"rev-vdW-DF2_zero_point_change_to_the_top_eV": -0.09, "rev-vdW-DF2_prefactor_over_the_top_at_300_°C_per_s": "2.1e+12", "log10_rate_constant_per_s": {"rev-vdW-DF2": [6.1, 7.2, 8.0], "r²SCAN+rVV10": [5.7, 6.9, 7.7], "optB88-vdW": [3.4, 5.0, 6.1], "RPBE": [6.3, 7.4, 8.1], "range": [2.9, 2.4, 2.0], "range_without_RPBE": [2.7, 2.2, 1.9]}}, "from_the_gas": {"about": "Of an ideal gas that is trapped at every collision, and then either leaves or takes this step, on 15 sites a nm².", "collisions_per_site_and_s_at_10_Pa": [10000.0, 9300.0, 8600.0], "log10_chance_per_collision": {"rev-vdW-DF2": [0.0, 0.0, 0.0], "r²SCAN+rVV10": [0.0, 0.0, 0.0], "optB88-vdW": [0.0, 0.0, 0.0], "RPBE": [-2.6, -3.1, -3.3], "range": [2.6, 3.1, 3.3], "range_without_RPBE": [0.0, 0.0, 0.0]}}}, "in_rev-vdW-DF2": {"apart": {"Si2H6*": "Si to 1 Si and 2 Ta; H to 1 Ta; Si to 1 Si and 1 Ta; H to 1 Si", "SiH3*": "Si to 1 Si and 1 Ta; H to 1 Ta"}, "along_the_path": {"top": {"eV_against_the_top_on_the_structures_mesh": 0.0, "parting_Si1–Si5_Å": 2.69, "bonded": "Si to 2 Si and 1 Ta; H to 1 Ta (×3); Si to 2 Si and 2 Ta"}, "after": {"eV_against_the_top_on_the_structures_mesh": -0.37, "parting_Si1–Si5_Å": 3.34, "bonded": "Si to 1 Si and 1 Ta; H to 1 Ta (×3); Si to 2 Si and 2 Ta"}}, "at_the_top": {"bonds_to_the_slab_Å": {"Si1–Si(s)": [2.44, 2.78], "Si1–Ta(s)": [2.73], "H2–Ta(s)": [1.93], "Si5–Ta(s)": [2.63, 2.64], "Si5–Si(s)": [2.7, 2.87], "H7–Ta(s)": [1.89], "H8–Ta(s)": [1.88]}, "own_bonds_Å": {"Si1–H2": 1.68, "Si1–H3": 1.51, "Si1–H4": 1.51, "Si1–Si5": 2.69, "Si5–H6": 1.5, "Si5–H7": 1.75, "Si5–H8": 1.77}, "bader_charge_e": -0.73, "bader_charges_e": {"Si1": 1.59, "H2": -0.58, "H3": -0.62, "H4": -0.61, "Si5": 1.1, "H6": -0.6, "H7": -0.52, "H8": -0.51}, "work_function_eV": {"clean": 4.94, "with_it": 4.71}, "d_band_centre_of_the_bonded_atoms_when_clean_eV": 0.61, "largest_move_of_a_slab_atom_Å": 0.16, "wavenumbers_cm-1": "68 141 187 225 256 274 399 463 467 491 564 610 628 644 913 934 956 1135 1370 1491 1501 2034 2055 2086", "structure_Å": "Si1 0.00 0.00 1.37; H2 -1.09 -1.09 0.71; H3 -0.92 0.91 2.13; H4 0.56 -0.92 2.42; Si5 2.46 1.02 1.01; H6 2.57 1.29 2.48; H7 2.55 2.75 0.77; H8 4.03 0.20 1.16; Ta(s) -0.56 -0.93 -1.14; Si(s) 0.27 1.59 -0.47; Si(s) 1.79 -1.55 -0.09; Ta(s) 2.71 2.59 -1.10; Ta(s) 4.04 -0.24 -0.67"}}, "notes": ["Another path has a saddle in rev-vdW-DF2, at +0.21 eV from this top."], "doubts": ["Some of these results are doubtful; see the notes after them."], "notes_on_the_results": {"doubts": ["On PET-MAD the molecule broke as it landed in 13 of 40 tries, so it probably also has a faster way to split than this one."]}, "run_times": ["a search for a fragment's poses with the learned potential PET-MAD (95 atoms): 487 s on 16 vCPUs (AMD EPYC).", "a search for a step's saddles with the learned potential PET-MAD (95 atoms): 981 s on 16 vCPUs (AMD EPYC).", "rev-vdW-DF2 search for a saddle and its ends in our DFT code, with the learned potential PET-MAD choosing the steps, 2 runs (95 atoms): 452 to 1,395 s each on 16 vCPUs (AMD EPYC).", "rev-vdW-DF2 relaxation of a slab in our DFT code (87 atoms): 36 s on 16 vCPUs (AMD EPYC).", "rev-vdW-DF2 single point on a slab in our DFT code, with a search for lower electronic states, 3 runs (87 to 95 atoms): 24 to 333 s each on 16 vCPUs (AMD EPYC).", "r²SCAN+rVV10 single point on a slab in our DFT code, with a search for lower electronic states, 2 runs (87 to 95 atoms): 135 to 244 s each on 16 vCPUs (AMD EPYC).", "optB88-vdW single point on a slab in our DFT code, with a search for lower electronic states, 2 runs (87 to 95 atoms): 43 to 71 s each on 16 vCPUs (AMD EPYC).", "RPBE single point on a slab in our DFT code, with a search for lower electronic states, 2 runs (87 to 95 atoms): 48 to 72 s each on 16 vCPUs (AMD EPYC).", "searches for saddles and their ends with a learned potential, and not DFT (95 atoms): 7 s on one shared H100.", "rev-vdW-DF2 force constants of an adsorbate by finite differences in our DFT code, 2 runs (95 atoms): 494 to 670 s each on 16 vCPUs (AMD EPYC)."]}